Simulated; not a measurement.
{"formula": "V2OF5", "space_group": "P1", "property": "a calculation that gave no result", "of": {"calculation": "a slab", "settings": {"faces": 3, "most_electrons": 3000, "hybrid_electrons": 1650, "states": true, "thickness": 12, "hybrid": true}, "face": "(1 0 0)", "cut": "1 of 2"}, "method": {"name": "a slab, for the crystal as relaxed in r²SCAN+U (U = 1 eV on V)", "program": "dft"}, "notes": ["The remaining notes are on the crystal's structure and ground state.", "In our tests on five chlorides and bromides, the gap in r²SCAN with a U was up to 1.5 eV too narrow. We have tested no fluoride, whose gap may be several eV too narrow.", "r²SCAN+U can choose the wrong magnetic order, or give one to a crystal that really has none."], "caution": "Some of these results are doubtful; see the notes after them.", "structure": {"cell": {"a": 5.137, "b": 5.326, "c": 12.572, "alpha": 88.12, "beta": 89.51, "gamma": 61.28}, "sites": [["V", "1a", 0, 0, 0], ["V", "1a", 0.0073, 0.0062, 0.4883], ["V", "1a", 0.2976, 0.3724, 0.1596], ["V", "1a", 0.3248, 0.3466, 0.6648], ["V", "1a", 0.6417, 0.6897, 0.333], ["V", "1a", 0.6885, 0.6628, 0.821], ["O", "1a", 0.0941, 0.656, 0.0844], ["O", "1a", 0.2467, 0.8818, 0.3903], ["O", "1a", 0.9312, 0.5388, 0.7254], ["F", "1a", 0.064, 0.4758, 0.2861], ["F", "1a", 0.1288, 0.1323, 0.1195], ["F", "1a", 0.1874, 0.2234, 0.5468], ["F", "1a", 0.2582, 0.685, 0.5854], ["F", "1a", 0.387, 0.8237, 0.9413], ["F", "1a", 0.3938, 0.0069, 0.7453], ["F", "1a", 0.4619, 0.4734, 0.7838], ["F", "1a", 0.542, 0.5281, 0.2167], ["F", "1a", 0.5826, 0.0137, 0.2486], ["F", "1a", 0.6034, 0.1868, 0.0534], ["F", "1a", 0.7106, 0.3528, 0.4174], ["F", "1a", 0.7364, 0.1431, 0.6116], ["F", "1a", 0.7777, 0.8183, 0.4513], ["F", "1a", 0.8486, 0.8959, 0.8807], ["F", "1a", 0.9141, 0.3657, 0.9243]], "relaxed_in": "r²SCAN+U (U = 1 eV on V)", "starting_structure": "a calculated one from the Materials Project"}, "ground_state": {"method": "r²SCAN+U", "program": "dft", "energy_above_hull_meV_per_atom": 0, "magnetic_order": "ferromagnetic", "kind_of_order_is_decided_in_this_method": false}, "notes_on_the_results": {"notes": ["Those differ slightly, which adds to the error of any difference between the runs, and can by itself fail a check.", "The slab of (1 0 0) gave no values. A run needed more time or memory than it was given.", "The remaining notes are on the crystal's structure and ground state.", "The magnetic order is undecided, since the lowest states are too close to rank with confidence.", "The gap depends on the order: in r²SCAN+U and on the same k-points, another state, with a net moment of 1.0 μB per formula unit, has a gap that is 0.12 eV wider."]}, "run_times": {"this_calculation": ["The learned potential PET-OMat, first guess at the structure, which DFT may not use (24 atoms): 18 s on 4 vCPUs (AMD EPYC).", "The learned potential PET-OMat, screening and relaxations of candidate slabs, 5 runs (at most 96 atoms): from 1.8 min (1 face) to 9.7 min (16 faces) on 16 vCPUs, summing to 18 min.", "r²SCAN+U single point, 16 runs (spin-polarised): from 15 s (24 atoms, 48 k-points) to 17 min (120 atoms, 8 k-points, cell with vacuum) on 16 vCPUs, summing to 89 min.", "r²SCAN+U single point, 4 runs (120 atoms, spin-polarised, cell with vacuum): from 20 min (44 k-points) to 1.7 h (55 k-points) on 32 vCPUs, summing to 3.5 h.", "r²SCAN+U single point, unfinished (120 atoms, 44 k-points, spin-polarised, cell with vacuum): 48 min on 32 vCPUs (Intel Xeon).", "r²SCAN+U single point (48 atoms, 121 k-points, spin-polarised, cell with vacuum): 68 min on 32 vCPUs (AMD EPYC).", "r²SCAN+U relaxation in a fixed cell, 5 runs (spin-polarised): from 35 s (24 atoms, 48 k-points, 6 steps) to 22 min (72 atoms, 8 k-points, cell with vacuum, 31 steps) on 16 vCPUs, summing to 59 min.", "r²SCAN+U single point, with its SCF unconverged, 2 runs (120 atoms, 8 k-points, spin-polarised, cell with vacuum): 60 to 83 min each on 32 vCPUs.", "r²SCAN+U single point, out of memory (120 atoms, 8 k-points, spin-polarised, cell with vacuum): 13 s on 32 vCPUs (Intel Xeon).", "r²SCAN+U single point with band energies (24 atoms, 24 k-points, bands at 1 k-point, spin-polarised): 15 s on 16 vCPUs (AMD EPYC).", "HSE06 single point with band energies (24 atoms, 24 k-points, bands at 3 k-points, spin-polarised): 2.7 min on 16 vCPUs (AMD EPYC).", "Together these used 296 vCPU-hours."]}}